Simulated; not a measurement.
{"formula": "YTa2N4", "space_group": "Cmcm", "property": "relaxed structure and formation energy", "method": {"name": "r²SCAN", "program": "dft", "known_error": "On compounds other than oxides and halides in our tests, it missed measured formation enthalpies by 0.06 eV per atom and volumes by 1.6% on average. Its competing phases and elements may have used any of our builds. Put on one zero, their energies agreed within 0.13 meV per atom in nine of ten, but about one magnetic run in fifty ended in another state."}, "notes": ["A learned potential took the relaxation's first steps, and DFT finished it. No distortion of lower symmetry was looked for, except any that an order of spins or orbitals brings, so the crystal may be unstable against one.", "The values with spin–orbit coupling rest on a further run, with no atom moved. All the others leave it out.", "The hull is built from a list of measured and predicted phases of these elements, in the same method. Most of those were relaxed by a learned potential and then loosely by DFT, which in a few left the potential's cell as it was.", "In our tests the cohesive energies of 22 transition metals missed by 0.4 eV per atom on average, and a compound carries its elements' errors in proportion.", "The states at the Fermi level are averaged over about 0.1 eV.", "A label such as N1 counts that element's sites, in the structure's order.", "The formation energy is relative to hcp Y (ferromagnetic in r²SCAN, unlike the real metal; the moments lower that metal by about 40 meV per Y atom), bcc Ta and N₂ molecules.", "Our list of phases has no other structure of this formula, so none was compared."], "structure": {"cell": {"a": 3.115, "b": 10.164, "c": 10.323}, "sites": [["Y", "4c", 0, 0.1166, 0.25], ["Ta", "8f", 0, 0.3711, 0.068], ["N", "4a", 0, 0, 0], ["N", "4c", 0, 0.4437, 0.25], ["N", "8f", 0, 0.2681, 0.6119]], "relaxed_in": "r²SCAN", "before_relaxation": {"source": "a calculated one from the Open Quantum Materials Database", "space_group": "Cmcm", "cell": {"a": 3.121, "b": 10.183, "c": 10.349}, "sites": [["Y", "4c", 0, 0.1166, 0.25], ["Ta", "8f", 0, 0.371, 0.068], ["N", "4a", 0, 0, 0], ["N", "4c", 0, 0.4432, 0.25], ["N", "8f", 0, 0.2679, 0.6124]]}}, "values": {"formation_energy_eV_per_atom": -1.567, "energy_above_hull_meV_per_atom": 0, "cohesive_energy_eV_per_atom": 7.17, "band_gap_eV": 0.0, "states_at_fermi_level_per_eV_per_atom": 0.16, "unenhanced_sommerfeld_coefficient_mJ_per_K2_per_mol_of_atoms": 0.38, "density_g_per_cm3": 10.3, "volume_Å3_per_atom": 11.67, "magnetic_order": "none", "formation_energy_with_spin_orbit_eV_per_atom": -1.563, "band_gap_with_spin_orbit_eV": 0.0, "states_at_fermi_level_with_spin_orbit_per_eV_per_atom": 0.16, "dimensions_of_bonding": 3, "is_polar": false, "nearest_neighbours_Å": {"Ta–N": 2.02, "Y–N": 2.35}, "neighbours": {"Y": "8 N (2 at 2.35, 4 at 2.41 and 2 at 2.84 Å), 2 Y at 3.12 Å and 10 Ta (2 at 3.20, 4 at 3.49 and 4 at 3.64 Å) [1 more N at 3.32 Å]", "Ta": "6 N (1 at 2.02, 1 at 2.13 and 4 at 2.15 Å), 5 Ta (1 at 2.97, 2 at 3.12 and 2 at 3.23 Å) and 5 Y (1 at 3.20, 2 at 3.49 and 2 at 3.64 Å) [TaN₆ octahedron, angles 82 to 95°]", "N1": "4 Ta at 2.15 Å and 2 Y at 2.84 Å", "N2": "2 Ta at 2.02 Å (137° apart) and 2 Y at 2.35 Å", "N3": "3 Ta (1 at 2.13 and 2 at 2.15 Å) and 2 Y at 2.41 Å"}, "lowest_mixture_of_other_formulas": [{"formula": "Ta3N5", "space_group": "Cmcm", "share_of_atoms": 0.571, "formation_energy_eV_per_atom": -1.274, "structure_is_from": "the Materials Project"}, {"formula": "YN", "space_group": "Fm-3m", "share_of_atoms": 0.286, "formation_energy_eV_per_atom": -1.959, "structure_is_from": "the Materials Project"}, {"formula": "TaN", "space_group": "P-62m", "share_of_atoms": 0.143, "formation_energy_eV_per_atom": -1.359, "structure_is_from": "the Materials Project"}], "energy_above_that_mixture_meV_per_atom": -86}, "notes_on_the_results": {"notes": ["Through its 8 N, Y shares faces with 2 Y, edges with 10 Ta, and corners with 2 Y and 4 Ta. Through its 6 N, Ta shares edges with 5 Y and 5 Ta, and corners with 2 Y and 3 Ta (Ta–N–Ta 137 to 180°).", "The relaxed crystal is itself among the listed phases, one from OQMD.", "No lower state came from starting with parallel spins."]}, "run_times": {"relaxation_and_ground_state": ["The learned potential PET-MAD, first guess at the structure, which DFT may not use (14 atoms): 14 s on 4 vCPUs (AMD EPYC).", "r²SCAN single point, 4 runs (14 atoms): from 10 s (192 k-points, light settings) to 21 s (192 k-points, spin-polarised, light settings) on 4 vCPUs (AMD EPYC), summing to 63 s.", "r²SCAN single point (14 atoms, 576 k-points): 8 s on 16 vCPUs (AMD EPYC).", "r²SCAN relaxation, 2 runs (14 atoms): 10 s (240 k-points, 6 steps) and 12 s (576 k-points, 4 steps) on 16 vCPUs (AMD EPYC).", "r²SCAN single point with band energies (14 atoms, 324 k-points, bands at 274 k-points): 13 s on 16 vCPUs (AMD EPYC).", "r²SCAN single point with density of states (14 atoms, 108 k-points, 864-point k-mesh for the density of states): 10 s on 16 vCPUs (AMD EPYC).", "r²SCAN+SOC single point with density of states (14 atoms, 108 k-points, 864-point k-mesh for the density of states): 19 s on 16 vCPUs (AMD EPYC).", "Together these used 24 vCPU-minutes."]}}